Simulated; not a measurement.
{"formula": "C10H9Cl2NO3", "space_group": "P-1", "property": "electric field gradients and quadrupole couplings", "method": {"name": "r²SCAN+rVV10", "program": "dft", "known_error": "In our tests on 74 crystals, 83 quadrupole couplings of various elements lay typically 10% from the measured ones, and within 25% four times in five, though small ones can be far off."}, "notes": ["The gradients are for atoms at rest. Vzz is the tensor's principal value of largest size. A coupling is the size of eQVzz/h, for the isotope's tabulated quadrupole moment Q (Stone, IAEA, INDC(NDS)-0833, 2021). A site's number counts its element's sites in the structure's order.", "Our tests had no ²H, and no ¹⁴N in a molecule. Where water or a CH₃, NH₃ or NH₄ group turns, a measured coupling is an average, and can be far smaller.", "The remaining notes are on the crystal's structure and ground state.", "In a crystal of molecules, the gap in r²SCAN+rVV10 was typically 35 to 45% narrower than by G₀W₀ in our tests."], "caution": "Some of these results are doubtful; see the notes after them.", "values": {"sites": {"C1": {"Vzz_1e21_V_per_m2": 3.7, "asymmetry": 0.58}, "C2": {"Vzz_1e21_V_per_m2": -3.44, "asymmetry": 0.7}, "C3": {"Vzz_1e21_V_per_m2": -2.71, "asymmetry": 0.17}, "C4": {"Vzz_1e21_V_per_m2": 0.86, "asymmetry": 0.68}, "C5": {"Vzz_1e21_V_per_m2": 2.09, "asymmetry": 0.26}, "C6": {"Vzz_1e21_V_per_m2": 1.81, "asymmetry": 0.31}, "C7": {"Vzz_1e21_V_per_m2": 1.84, "asymmetry": 0.1}, "C8": {"Vzz_1e21_V_per_m2": 0.93, "asymmetry": 0.91}, "C9": {"Vzz_1e21_V_per_m2": -3.49, "asymmetry": 0.72}, "C10": {"Vzz_1e21_V_per_m2": 4.11, "asymmetry": 0.78}, "H1": {"Vzz_1e21_V_per_m2": 2.71, "asymmetry": 0.04, "isotope": "2H", "quadrupole_coupling_size_MHz": 0.187, "highest_NQR_line_MHz": 0.143}, "H2": {"Vzz_1e21_V_per_m2": 2.69, "asymmetry": 0.03, "isotope": "2H", "quadrupole_coupling_size_MHz": 0.186, "highest_NQR_line_MHz": 0.141}, "H3": {"Vzz_1e21_V_per_m2": 2.92, "asymmetry": 0.08, "isotope": "2H", "quadrupole_coupling_size_MHz": 0.202, "highest_NQR_line_MHz": 0.156}, "H4": {"Vzz_1e21_V_per_m2": 2.88, "asymmetry": 0.09, "isotope": "2H", "quadrupole_coupling_size_MHz": 0.199, "highest_NQR_line_MHz": 0.153}, "H5": {"Vzz_1e21_V_per_m2": 2.72, "asymmetry": 0.01, "isotope": "2H", "quadrupole_coupling_size_MHz": 0.188, "highest_NQR_line_MHz": 0.142}, "H6": {"Vzz_1e21_V_per_m2": 2.24, "asymmetry": 0.17, "isotope": "2H", "quadrupole_coupling_size_MHz": 0.155, "highest_NQR_line_MHz": 0.122}, "H7": {"Vzz_1e21_V_per_m2": 2.85, "asymmetry": 0.09, "isotope": "2H", "quadrupole_coupling_size_MHz": 0.197, "highest_NQR_line_MHz": 0.152}, "H8": {"Vzz_1e21_V_per_m2": 3.1, "asymmetry": 0.22, "isotope": "2H", "quadrupole_coupling_size_MHz": 0.214, "highest_NQR_line_MHz": 0.172}, "H9": {"Vzz_1e21_V_per_m2": 2.69, "asymmetry": 0.05, "isotope": "2H", "quadrupole_coupling_size_MHz": 0.186, "highest_NQR_line_MHz": 0.142}, "O1": {"Vzz_1e21_V_per_m2": 12.5, "asymmetry": 0.13, "isotope": "17O", "quadrupole_coupling_size_MHz": 7.72, "highest_NQR_line_MHz": 2.31}, "O2": {"Vzz_1e21_V_per_m2": -14.8, "asymmetry": 0.29, "isotope": "17O", "quadrupole_coupling_size_MHz": 9.15, "highest_NQR_line_MHz": 2.7}, "O3": {"Vzz_1e21_V_per_m2": -12.9, "asymmetry": 0.35, "isotope": "17O", "quadrupole_coupling_size_MHz": 8.0, "highest_NQR_line_MHz": 2.35}, "N": {"Vzz_1e21_V_per_m2": -7.29, "asymmetry": 0.38, "isotope": "14N", "quadrupole_coupling_size_MHz": 3.6, "highest_NQR_line_MHz": 3.04}, "Cl1": {"Vzz_1e21_V_per_m2": 35.1, "asymmetry": 0.08, "Vzz_axis": "towards a neighbouring C", "isotope": "35Cl", "quadrupole_coupling_size_MHz": 69.4, "highest_NQR_line_MHz": 34.7}, "Cl2": {"Vzz_1e21_V_per_m2": 35.1, "asymmetry": 0.11, "Vzz_axis": "towards a neighbouring C", "isotope": "35Cl", "quadrupole_coupling_size_MHz": 69.4, "highest_NQR_line_MHz": 34.8}}}, "structure": {"cell": {"a": 4.811, "b": 8.6, "c": 13.258, "alpha": 72.91, "beta": 81.43, "gamma": 83.78}, "sites": [["C", "2i", 0.0528, 0.0177, 0.1727], ["C", "2i", 0.063, 0.2389, 0.4626], ["C", "2i", 0.0706, 0.176, 0.2979], ["C", "2i", 0.0948, 0.7617, 0.1169], ["C", "2i", 0.151, 0.7071, 0.7287], ["C", "2i", 0.1567, 0.6431, 0.5612], ["C", "2i", 0.1798, 0.1484, 0.3939], ["C", "2i", 0.2344, 0.915, 0.1103], ["C", "2i", 0.2568, 0.6181, 0.658], ["C", "2i", 0.282, 0.6495, 0.0646], ["H", "2i", 0.0302, 0.6926, 0.1991], ["H", "2i", 0.0997, 0.2112, 0.9204], ["H", "2i", 0.2322, 0.6829, 0.8038], ["H", "2i", 0.2436, 0.5729, 0.507], ["H", "2i", 0.2681, 0.9882, 0.0273], ["H", "2i", 0.2992, 0.4391, 0.039], ["H", "2i", 0.3509, 0.0568, 0.4143], ["H", "2i", 0.4078, 0.0602, 0.2242], ["H", "2i", 0.4418, 0.8853, 0.1374], ["O", "2i", 0.1713, 0.5117, 0.0769], ["O", "2i", 0.2048, 0.9641, 0.8274], ["O", "2i", 0.4848, 0.3158, 0.9851], ["N", "2i", 0.1948, 0.0848, 0.2286], ["Cl", "2i", 0.197, 0.2058, 0.5823], ["Cl", "2i", 0.479, 0.5348, 0.3065]], "relaxed_in": "r²SCAN+rVV10", "starting_structure": "a measured one from the Crystallography Open Database"}, "ground_state": {"method": "r²SCAN+rVV10", "program": "dft", "energy_above_hull_meV_per_atom": 227, "magnetic_order": "none"}, "notes_on_the_results": {"notes": ["By Löwdin's projections, Cl1's p orbital along the axis of Vzz holds 1.27 electrons, and the two across it 1.94 each on average; Cl2's p orbital along the axis of Vzz holds 1.28 electrons, and the two across it 1.94 each on average. These counts move charge from anions to cations, so they compare only between sites with like neighbours, and to about 0.03 electron. In our tests such counts followed large changes of a gradient, but not always those of about 10%.", "Where the asymmetry is near 1, Vzz's sign and axis say little.", "The remaining notes are on the crystal's structure and ground state.", "Its volume ends 7% smaller than in the measured structure from which it began. The calculation leaves out thermal and zero-point expansion."]}, "run_times": {"this_property": ["r²SCAN+rVV10 single point with electric field gradients (50 atoms, 96 k-points): 30 s on 16 vCPUs (Intel Xeon).", "r²SCAN+rVV10 single point (50 atoms, 96 k-points): 21 s on 16 vCPUs (AMD EPYC).", "Together these used 14 vCPU-minutes."]}}